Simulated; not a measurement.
{"formula": "In7GaO12", "space_group": "C2/c", "property": "surface energy and band edges", "of": {"face": "(0 0 1)", "terminations": ["In, with In2O6 at 0.23 Å beneath it as cut", "InO2, with InGaO2 at 0.27 Å beneath it as cut"]}, "method": {"name": "r²SCAN on a slab, with HSE06 for the band edges that are marked so", "program": "dft", "known_error": "In our tests on ten faces, ionisation energies were on average 0.4 eV off in HSE06 and 0.8 in r²SCAN, and up to 1.1 and 1.7 too low (MgO), and seven faces' affinities 0.3 and 0.4 eV off on average, and up to 0.9 and 1.2; the surface energy is untested."}, "notes": ["The band edges are the crystal's own, and leave out the face's states in the gap, which either side may hold.", "The cut breaks 15.5 In–O (2.13 to 2.24 Å) and 1.4 Ga–O (2.05 Å) bonds per nm², for the two new faces together.", "The slab's two sides differ, so its energy and stress are their means, and any pair of numbers is in the order of the terminations.", "The slab is bare and stoichiometric. A learned potential (PET-OMat) chose its cut and starting positions, from which r²SCAN relaxed it, with its middle held. A reconstruction may have been missed.", "The remaining notes are on the crystal's structure and ground state.", "The gap of an oxide of Zn, Cd, In or tetravalent Sn in r²SCAN is often half the real one."], "structure": {"cell": {"a": 14.171, "b": 10.045, "c": 10.043, "beta": 134.84}, "sites": [["In", "4a", 0, 0, 0], ["In", "4e", 0, 0.2204, 0.25], ["In", "4e", 0, 0.7093, 0.25], ["In", "8f", 0.2148, 0.2512, 0.7178], ["In", "8f", 0.2446, 0.4973, 0.5299], ["Ga", "4b", 0, 0.5, 0], ["O", "8f", 0.0841, 0.3729, 0.4545], ["O", "8f", 0.098, 0.1341, 0.7419], ["O", "8f", 0.1269, 0.3665, 0.0392], ["O", "8f", 0.1336, 0.4155, 0.7617], ["O", "8f", 0.1346, 0.1396, 0.2293], ["O", "8f", 0.1398, 0.0983, 0.5065]], "relaxed_in": "r²SCAN", "starting_structure": "an ordered model of a disordered alloy, made by putting other elements into a structure from the Materials Project or the Crystallography Open Database and relaxing it with the learned potential PET-OMat", "slab": {"atoms": 120, "thickness_A": 21.4, "surface_cell": {"a": 8.68, "b": 8.68, "gamma": 109.3}}}, "values": {"mean_surface_energy_J_per_m2": 1.32, "ionisation_energy_eV": [6.16, 6.41], "electron_affinity_eV": [4.46, 4.7], "ionisation_energy_hse06_eV": [6.79, 7.03], "electron_affinity_hse06_eV": [4.13, 4.37], "filled_surface_states_above_valence_top_eV": 0.35, "mean_tensile_surface_stress_averaged_over_directions_N_per_m": 1.3, "outer_atoms_move_out_from_slab_middle_A": [{"In": -0.29}, {"In": -0.22, "O": -0.05}]}, "ground_state": {"method": "r²SCAN", "program": "dft", "energy_above_hull_meV_per_atom": 19, "magnetic_order": "none"}, "run_times": {"this_property": ["The learned potential PET-OMat, first guess at the structure, which DFT may not use (40 atoms): 8 s on 4 vCPUs (AMD EPYC).", "The learned potential PET-OMat, screening and relaxations of candidate slabs, 4 runs: from 1.7 min (at most 128 atoms, 1 face) to 7.0 min (at most 128 atoms, 12 faces) on 16 vCPUs, summing to 15 min.", "r²SCAN relaxation in a fixed cell, 8 runs (4 k-points, cell with vacuum): from 35 s (80 atoms, 5 steps) to 3.1 min (240 atoms, 4 steps) on 16 vCPUs (AMD EPYC), summing to 9.8 min.", "r²SCAN single point, 18 runs: from 11 s (40 atoms, 36 k-points) to 2.8 min (240 atoms, 4 k-points, cell with vacuum) on 16 vCPUs (AMD EPYC), summing to 17 min.", "r²SCAN single point with band energies, 5 runs: from 8 s (40 atoms, 3×3×3 k-mesh, bands at 1 k-point) to 6.3 min (240 atoms, 4 k-points, bands at 14 k-points, cell with vacuum) on 16 vCPUs (AMD EPYC), summing to 16 min.", "r²SCAN single point with band energies (40 atoms, 16 k-points, bands at 1 k-point): 16 s on 4 vCPUs (AMD EPYC).", "HSE06 single point with band energies (40 atoms, 3×3×3 k-mesh, bands at 3 k-points): 51 s on 32 vCPUs (AMD EPYC).", "HSE06 single point (160 atoms, 1 k-point, cell with vacuum): 15 min on 32 vCPUs (AMD EPYC).", "HSE06 single point, 3 runs (80 atoms, 4 k-points, cell with vacuum): 44 to 56 min each on 16 vCPUs (AMD EPYC), summing to 2.6 h.", "Together these used 65 vCPU-hours.", "These runs were for 4 cuts of its faces together."]}}